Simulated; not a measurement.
{"material": "amorphous SiO₂/largely crystalline HfO₂ with an oxide layer of 75% Mg and 25% La", "family": "dipole layers between amorphous silica and largely crystalline hafnia", "design": {"dopant": "La", "codopant": "Mg", "share": 75}, "added_cations_1e14_per_cm2": {"La": 1.81, "Mg": 5.44}, "method": "Learned potentials made this structure. NEP89 quenched the two films, and PET-MAD relaxed them, and then, with every mass set to 25 u, melted the middle of the stack at 5000 K, held it at 3200 K for 4.5 ps, cooled it to 1400 K in 9 ps and then to 100 K, and relaxed it. r²SCAN at 500 eV (PAW, Γ point, dipole correction) then relaxed it for up to 12 steps, towards 0.12 eV/Å. Atoms tagged 0 stayed where the potentials put them, and those tagged 2 moved as one body. The undoped stacks' and crystalline oxides' values were calculated beforehand in the DFT code, with the same PAW files. A threshold shift is the vacuum step of a blank, which is the same stack with a layer of HfO₂, less this stack's.", "check_against_measurements": "This method missed its check: for six elements, differences between mean shifts were 0.32 V off, where 0.25 was allowed and predicting no change gives 0.44. That supports a large change's direction, and not its size. The other quantities are unchecked.", "limits": "There is no silicon channel, gate metal or fixed charge, and the layer was put at the interface by hand. The potentials have no explicit long-range electrostatics. PET-MAD's energies favour large dipoles more than r²SCAN's do, so it probably exaggerates differences between layers. The slab's free faces can set its gap. The melt's height is fixed by an assumed volume for each oxide, which the added thickness mostly repeats.", "note": "This is one small glass. Its step scatters from glass to glass by 0.6 to 1.2 V, depending on the layer, so only the mean of many is a prediction. A state's shares are as the DFT code divides it among the atoms, and another division would give other shares.", "zero_of_the_shifts": "The blank only adds HfO₂ to HfO₂, which should shift nothing, yet its vacuum step lies 0.26 ± 0.05 V from that of the stack with no layer, for an unknown cause. So the zero of these shifts is unsure by about that much, and those from the blank were mostly more negative than the measured ones.", "threshold_shift_of_all_cells_V": {"mean": -0.414, "standard_error": 0.083, "cells": 127, "mean_from_the_stack_with_no_layer": -0.152}, "r2SCAN": {"vacuum_step_hafnia_less_silica_eV": -0.43, "slab_gap_eV": 4.287, "highest_filled_state_shares": {"O": 0.96, "Si": 0.0, "Hf": 0.03, "Mg": 0.0, "La": 0.0}, "lowest_empty_state_shares": {"O": 0.64, "Si": 0.16, "Hf": 0.03, "Mg": 0.11, "La": 0.06}, "threshold_shift_V": -1.475, "largest_force_left_eV_per_angstrom": 0.115, "dopants": {"La": {"effective_coordination_number": 4.52, "oxygen_bond_angstrom": 2.36, "share_of_its_oxygens_on_Si": 0.1, "share_of_its_oxygens_on_Hf": 0.9}, "Mg": {"effective_coordination_number": 4.32, "oxygen_bond_angstrom": 2.023, "share_of_its_oxygens_on_Si": 0.41, "share_of_its_oxygens_on_Hf": 0.68}}, "Si_O_Si_bridges": 45, "oxygens_on_one_Si": 7, "O_O_bonds": 0}, "structure_from_the_learned_potentials": {"cell_angstrom": [10.5, 10.5, 29.0], "elements": "O O O O O Si O Si O O O O Si O Si O Si O Si O O O O Si O Si Si Si O Si O O O Si O Si Si O Si Si O O Si O O Si O Si O O O O O O O Si Si O O O O Si O O O O O O Si O O Si O Hf O O O O Hf Hf O O Hf O O Hf O O Hf O Hf O O O O O Hf O Hf O O O O O O O Hf O O O Hf Hf Hf O O Hf O Hf Hf O O O Hf Hf Hf O O O O O O Hf Hf Hf O O Hf O O O O O O Hf O O Mg Mg O Mg O O La O O O Mg La Mg Mg O", "tags": "00010111010101100110000000010110111000000010110111001100010111111011110112222121121122112121222212112222122121122112121222111122211211121111121211111111111111111", "positions_angstrom": [[1.98, 3.914, 8.22], [7.871, 2.614, 8.337], [5.545, 5.747, 6.842], [4.767, 7.208, 9.987], [4.013, 0.08, 6.261], [2.337, 2.119, 11.846], [4.736, 4.76, 11.116], [0.506, 4.715, 11.937], [9.98, 6.447, 5.46], [7.126, 3.241, 12.581], [4.756, 4.007, 8.609], [5.782, 2.386, 10.45], [0.583, 4.335, 8.949], [6.475, 9.153, 10.604], [3.422, 8.544, 12.074], [0.914, 9.46, 9.199], [7.845, 2.907, 6.722], [1.198, 3.283, 12.214], [2.144, 10.344, 9.825], [8.814, 4.104, 6.201], [8.344, 1.584, 5.887], [6.611, 7.559, 8.519], [1.002, 4.284, 5.806], [5.262, 9.753, 6.878], [1.362, 9.98, 6.685], [8.335, 0.04, 6.409], [10.143, 5.045, 6.3], [0.477, 7.617, 12.684], [5.351, 8.254, 6.254], [7.264, 5.841, 15.255], [3.715, 9.345, 15.173], [2.798, 0.661, 8.513], [9.473, 4.713, 12.535], [6.235, 9.657, 12.2], [3.025, 1.607, 13.181], [9.176, 7.733, 6.098], [5.084, 4.227, 7.04], [10.095, 8.07, 7.395], [2.203, 3.553, 6.632], [0.196, 9.522, 7.75], [6.27, 3.27, 6.472], [4.989, 9.603, 8.464], [6.941, 2.026, 11.505], [9.394, 0.018, 7.664], [8.333, 1.714, 10.716], [4.606, 3.471, 10.14], [2.123, 1.965, 6.326], [5.158, 6.282, 11.277], [6.572, 0.738, 12.43], [10.017, 7.763, 11.438], [6.756, 10.362, 6.749], [8.835, 9.25, 5.48], [4.671, 9.496, 12.587], [7.384, 8.742, 12.818], [10.26, 2.956, 9.122], [2.582, 0.539, 6.914], [6.294, 7.138, 6.971], [3.112, 9.232, 10.595], [7.734, 7.048, 6.29], [6.837, 6.16, 11.492], [8.183, 4.261, 10.487], [7.82, 4.728, 12.176], [7.479, 5.385, 13.719], [4.142, 7.062, 12.302], [1.655, 0.884, 10.97], [10.331, 5.324, 7.902], [3.249, 2.792, 10.651], [0.729, 5.078, 10.374], [8.702, 2.931, 9.676], [6.505, 4.791, 16.204], [3.7, 4.014, 6.223], [5.607, 8.454, 9.402], [1.814, 0.87, 16.14], [1.866, 7.382, 22.013], [5.364, 0.699, 23.54], [0.116, 1.012, 21.714], [5.363, 3.506, 23.478], [3.211, 5.245, 18.453], [8.867, 2.132, 22.008], [5.45, 9.151, 16.135], [3.536, 2.431, 17.84], [1.864, 0.699, 23.535], [3.764, 3.595, 19.398], [5.382, 2.271, 19.904], [5.367, 8.759, 23.486], [5.367, 7.383, 22.017], [6.556, 7.328, 15.324], [0.228, 2.466, 17.83], [3.617, 10.048, 23.112], [1.843, 7.741, 19.924], [0.118, 10.05, 23.11], [0.814, 3.983, 15.414], [3.615, 1.013, 21.72], [8.866, 5.946, 23.538], [5.361, 5.945, 23.54], [7.12, 8.791, 21.535], [2.065, 0.958, 18.177], [0.116, 6.265, 21.718], [9.075, 1.063, 18.154], [5.294, 7.687, 19.937], [1.864, 5.946, 23.533], [3.615, 6.266, 21.718], [1.862, 3.506, 23.473], [7.115, 6.267, 21.725], [4.3, 7.748, 17.404], [3.609, 3.536, 21.523], [0.113, 4.795, 23.102], [7.178, 2.006, 17.877], [0.115, 8.786, 21.532], [1.355, 6.555, 15.806], [0.027, 3.689, 19.377], [3.612, 4.796, 23.104], [5.364, 2.131, 22.011], [8.924, 2.29, 19.865], [0.464, 5.245, 18.208], [7.117, 10.049, 23.116], [8.648, 4.667, 19.064], [1.864, 2.131, 22.004], [7.086, 8.464, 19.29], [1.869, 8.757, 23.482], [8.864, 3.507, 23.476], [0.111, 3.537, 21.519], [2.023, 4.994, 16.666], [5.058, 5.844, 17.348], [0.164, 8.82, 19.268], [8.566, 9.842, 18.96], [7.114, 3.54, 21.525], [7.116, 1.017, 21.726], [8.867, 8.758, 23.49], [10.123, 8.025, 17.505], [3.679, 0.085, 19.089], [7.114, 4.796, 23.109], [7.095, 3.395, 19.381], [3.56, 8.602, 19.204], [9.0, 7.452, 19.826], [8.87, 0.7, 23.537], [9.117, 6.351, 17.92], [1.872, 2.636, 19.85], [8.818, 6.012, 15.852], [7.151, 6.96, 17.97], [1.916, 9.285, 17.97], [3.624, 8.789, 21.53], [0.337, 0.317, 19.083], [8.867, 7.385, 22.018], [1.02, 6.007, 12.839], [6.001, 9.666, 18.069], [10.446, 5.665, 14.703], [0.366, 2.194, 15.851], [3.85, 5.192, 15.974], [8.128, 7.784, 11.286], [5.102, 0.828, 16.108], [9.178, 1.196, 16.122], [7.05, 1.668, 15.322], [1.94, 8.46, 12.801], [7.144, 9.926, 15.285], [5.608, 4.632, 18.922], [8.174, 8.448, 14.563], [1.54, 8.767, 15.759], [3.437, 0.838, 14.936], [5.222, 1.056, 18.187], [10.152, 7.922, 14.074]]}, "structure_after_r2SCAN": {"cell_angstrom": [10.5, 10.5, 29.0], "elements": "O O O O O Si O Si O O O O Si O Si O Si O Si O O O O Si O Si Si Si O Si O O O Si O Si Si O Si Si O O Si O O Si O Si O O O O O O O Si Si O O O O Si O O O O O O Si O O Si O Hf O O O O Hf Hf O O Hf O O Hf O O Hf O Hf O O O O O Hf O Hf O O O O O O O Hf O O O Hf Hf Hf O O Hf O Hf Hf O O O Hf Hf Hf O O O O O O Hf Hf Hf O O Hf O O O O O O Hf O O Mg Mg O Mg O O La O O O Mg La Mg Mg O", "tags": "00010111010101100110000000010110111000000010110111001100010111111011110112222121121122112121222212112222122121122112121222111122211211121111121211111111111111111", "positions_angstrom": [[1.98, 3.914, 8.22], [7.871, 2.614, 8.337], [5.545, 5.747, 6.842], [4.736, 7.214, 9.95], [4.013, 0.08, 6.261], [2.272, 2.202, 11.756], [4.731, 4.761, 11.114], [0.463, 4.787, 11.904], [9.98, 6.447, 5.46], [7.139, 3.232, 12.532], [4.756, 4.007, 8.609], [5.714, 2.361, 10.467], [0.583, 4.335, 8.949], [6.501, 9.137, 10.59], [3.458, 8.583, 12.037], [0.914, 9.46, 9.199], [7.845, 2.907, 6.722], [1.095, 3.318, 12.152], [2.135, 10.364, 9.821], [8.814, 4.104, 6.201], [8.344, 1.584, 5.887], [6.611, 7.559, 8.519], [1.002, 4.284, 5.806], [5.262, 9.753, 6.878], [1.362, 9.98, 6.685], [8.335, 0.04, 6.409], [10.143, 5.045, 6.3], [0.5, 7.705, 12.543], [5.351, 8.254, 6.254], [7.172, 5.947, 15.118], [3.656, 9.596, 14.992], [2.798, 0.661, 8.513], [9.417, 4.851, 12.456], [6.294, 9.629, 12.198], [3.04, 1.756, 13.055], [9.176, 7.733, 6.098], [5.084, 4.227, 7.04], [10.095, 8.07, 7.395], [2.203, 3.553, 6.632], [0.196, 9.522, 7.75], [6.27, 3.27, 6.472], [4.989, 9.603, 8.464], [6.927, 2.012, 11.468], [9.394, 0.018, 7.664], [8.32, 1.708, 10.681], [4.575, 3.481, 10.134], [2.123, 1.965, 6.326], [5.144, 6.291, 11.244], [6.623, 0.717, 12.4], [10.06, 7.836, 11.282], [6.756, 10.362, 6.749], [8.835, 9.25, 5.48], [4.725, 9.502, 12.544], [7.425, 8.685, 12.803], [10.26, 2.956, 9.122], [2.582, 0.539, 6.914], [6.294, 7.138, 6.971], [3.151, 9.293, 10.566], [7.734, 7.048, 6.29], [6.823, 6.17, 11.399], [8.152, 4.258, 10.442], [7.772, 4.753, 12.108], [7.348, 5.384, 13.624], [4.14, 7.086, 12.266], [1.609, 0.92, 10.932], [10.331, 5.324, 7.902], [3.158, 2.871, 10.548], [0.723, 5.12, 10.339], [8.704, 2.932, 9.665], [6.622, 4.885, 16.179], [3.7, 4.014, 6.223], [5.607, 8.455, 9.402], [1.78, 1.147, 15.926], [1.862, 7.69, 21.753], [5.36, 1.007, 23.281], [0.112, 1.32, 21.455], [5.359, 3.814, 23.219], [3.209, 5.554, 18.204], [8.863, 2.44, 21.748], [5.378, 9.361, 15.968], [3.479, 2.764, 17.562], [1.86, 1.007, 23.276], [3.758, 3.899, 19.145], [5.37, 2.568, 19.635], [5.363, 9.067, 23.227], [5.363, 7.691, 21.758], [6.277, 7.328, 15.234], [0.196, 2.74, 17.583], [3.613, 10.356, 22.853], [1.841, 8.025, 19.67], [0.114, 10.358, 22.851], [0.788, 4.259, 15.204], [3.611, 1.322, 21.461], [8.862, 6.255, 23.278], [5.357, 6.254, 23.281], [7.116, 9.099, 21.276], [2.037, 1.265, 17.953], [0.112, 6.574, 21.459], [9.064, 1.338, 17.932], [5.282, 7.964, 19.695], [1.86, 6.254, 23.274], [3.611, 6.574, 21.458], [1.858, 3.814, 23.214], [7.111, 6.575, 21.466], [4.26, 8.009, 17.206], [3.605, 3.844, 21.264], [0.109, 5.103, 22.843], [7.174, 2.247, 17.639], [0.111, 9.094, 21.273], [1.466, 6.813, 15.61], [0.013, 3.975, 19.12], [3.608, 5.104, 22.845], [5.36, 2.44, 21.752], [8.91, 2.586, 19.61], [0.438, 5.514, 17.932], [7.113, 10.357, 22.857], [8.637, 4.962, 18.837], [1.86, 2.439, 21.745], [7.066, 8.759, 19.066], [1.865, 9.065, 23.222], [8.86, 3.816, 23.217], [0.107, 3.845, 21.26], [2.093, 5.219, 16.433], [5.08, 6.127, 17.106], [0.169, 9.113, 19.019], [8.556, 10.111, 18.7], [7.11, 3.848, 21.266], [7.112, 1.325, 21.467], [8.863, 9.066, 23.23], [10.124, 8.304, 17.242], [3.656, 0.407, 18.851], [7.11, 5.105, 22.85], [7.079, 3.692, 19.101], [3.559, 8.916, 18.983], [9.012, 7.728, 19.566], [8.866, 1.008, 23.278], [9.099, 6.645, 17.724], [1.86, 2.928, 19.591], [8.715, 6.436, 15.578], [7.149, 7.276, 17.742], [1.898, 9.596, 17.755], [3.62, 9.098, 21.271], [0.315, 0.607, 18.866], [8.863, 7.693, 21.758], [1.016, 6.096, 12.738], [5.932, 9.933, 17.891], [10.458, 5.968, 14.613], [0.346, 2.459, 15.612], [3.932, 5.353, 15.736], [8.166, 7.775, 11.239], [5.104, 1.045, 15.904], [9.181, 1.417, 15.888], [7.063, 1.828, 15.117], [1.955, 8.53, 12.701], [7.127, 9.987, 15.156], [5.588, 4.944, 18.722], [8.203, 8.449, 14.604], [1.487, 9.042, 15.556], [3.432, 1.08, 14.808], [5.214, 1.337, 17.957], [10.172, 8.036, 13.914]]}, "run_times": ["melt and quench of 2 cells with the learned potential PET-MAD, 64 runs (161 atoms): 1,964 to 5,217 s each on 4 vCPUs (AMD EPYC, Intel Xeon).", "r²SCAN relaxation, 127 runs (161 atoms): 102 to 968 s each on 16 vCPUs (AMD EPYC, Intel Xeon).", "HSE06 single point, 4 runs (161 atoms): 380 to 702 s each on 16 vCPUs (AMD EPYC, Intel Xeon)."]}